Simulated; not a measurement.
{"formula": "ScCu8In3", "space_group": "R3m", "property": "relaxed structure and formation energy", "method": {"name": "r²SCAN", "program": "dft", "known_error": "On alloys and other crystals with few anions or none in our tests, it missed measured formation enthalpies by 0.05 eV per atom and volumes by 1.5% on average. Its competing phases and elements may have used any of our builds. Put on one zero, their energies agreed within 0.13 meV per atom in nine of ten, but about one magnetic run in fifty ended in another state."}, "notes": ["A learned potential took the relaxation's first steps, and DFT finished it. No distortion of lower symmetry was looked for, except any that an order of spins or orbitals brings, so the crystal may be unstable against one.", "The hull is built from a list of measured and predicted phases of these elements, in the same method. Most of those were relaxed by a learned potential and then loosely by DFT, which in a few left the potential's cell as it was.", "In our tests the cohesive energies of 22 transition metals missed by 0.4 eV per atom on average, and a compound carries its elements' errors in proportion.", "The states at the Fermi level are averaged over about 0.1 eV.", "A label such as Cu1 counts that element's sites, in the structure's order.", "The formation energy is relative to hcp Sc (ferromagnetic in r²SCAN, unlike the real metal; the moments lower that metal by about 40 meV per Sc atom), fcc Cu and tetragonal In.", "Our list of phases has no other structure of this formula, so none was compared."], "structure": {"cell": {"a": 4.971, "c": 24.454}, "sites": [["Sc", "3a", 0, 0, 0], ["Cu", "3a", 0, 0, 0.1868], ["Cu", "3a", 0, 0, 0.687], ["Cu", "9b", 0.1669, 0.8331, 0.2704], ["Cu", "9b", 0.1666, 0.8334, 0.7701], ["In", "3a", 0, 0, 0.3736], ["In", "3a", 0, 0, 0.4987], ["In", "3a", 0, 0, 0.8759]], "relaxed_in": "r²SCAN", "before_relaxation": {"source": "a calculated one from the Alexandria database", "space_group": "R3m", "cell": {"a": 5.022, "c": 24.9}, "sites": [["Sc", "3a", 0, 0, 0], ["Cu", "3a", 0, 0, 0.1867], ["Cu", "3a", 0, 0, 0.6869], ["Cu", "9b", 0.1667, 0.8333, 0.2705], ["Cu", "9b", 0.1666, 0.8334, 0.7698], ["In", "3a", 0, 0, 0.3728], ["In", "3a", 0, 0, 0.4983], ["In", "3a", 0, 0, 0.877]]}}, "values": {"formation_energy_eV_per_atom": -0.166, "energy_above_hull_meV_per_atom": 5, "cohesive_energy_eV_per_atom": 3.7, "band_gap_eV": 0.0, "states_at_fermi_level_per_eV_per_atom": 0.18, "unenhanced_sommerfeld_coefficient_mJ_per_K2_per_mol_of_atoms": 0.42, "density_g_per_cm3": 8.55, "volume_Å3_per_atom": 14.54, "magnetic_order": "none", "dimensions_of_bonding": 3, "is_polar": true, "nearest_neighbours_Å": {"Cu–Cu": 2.48, "Cu–In": 2.9, "Sc–Cu": 2.91}, "neighbours": {"Sc": "12 Cu (6 at 2.91 and 6 at 2.92 Å) and 4 In at 3.03 Å", "Cu1": "6 Cu (3 at 2.49 and 3 at 2.50 Å) and 6 In at 2.92 Å [icosahedron]", "Cu2": "6 Cu at 2.49 Å, 3 In at 2.91 Å and 3 Sc at 2.91 Å [icosahedron]", "Cu3": "6 Cu (2 at 2.48, 3 at 2.49 and 1 at 2.50 Å), 4 In (3 at 2.90 and 1 at 2.94 Å) and 2 Sc at 2.92 Å [icosahedron]", "Cu4": "6 Cu at 2.49 Å, 1 Sc at 2.91 Å and 5 In (2 at 2.91, 2 at 2.93 and 1 at 2.96 Å) [icosahedron]", "In1": "12 Cu (3 at 2.90, 3 at 2.91 and 6 at 2.93 Å), 3 Sc at 3.03 Å and 1 In at 3.06 Å", "In2": "12 Cu (6 at 2.91, 3 at 2.92 and 3 at 2.94 Å) and 4 In at 3.06 Å", "In3": "12 Cu (6 at 2.90, 3 at 2.92 and 3 at 2.96 Å), 1 Sc at 3.03 Å and 3 In at 3.06 Å"}, "lowest_mixture_of_other_formulas": [{"formula": "ScCu4In", "space_group": "F-43m", "share_of_atoms": 0.5, "formation_energy_eV_per_atom": -0.3, "structure_is_from": "the Materials Project"}, {"formula": "Cu7In3", "space_group": "P-1", "share_of_atoms": 0.351, "formation_energy_eV_per_atom": -0.038, "structure_is_from": "the Materials Project"}, {"formula": "Cu10In7", "space_group": "C2/m", "share_of_atoms": 0.149, "formation_energy_eV_per_atom": -0.051, "structure_is_from": "the Materials Project"}], "energy_above_that_mixture_meV_per_atom": 5}, "notes_on_the_results": {"notes": ["The relaxed crystal is itself among the listed phases, one from Alexandria.", "No lower state came from starting with parallel or opposed spins."]}, "run_times": {"relaxation_and_ground_state": ["The learned potential PET-MAD, first guess at the structure, which DFT may not use (12 atoms): 13 s on 4 vCPUs (AMD EPYC).", "r²SCAN single point, 7 runs (12 atoms): from 14 s (64 k-points, spin-polarised) to 36 s (500 k-points) on 4 vCPUs (AMD EPYC), summing to 2.7 min.", "r²SCAN single point, 3 runs (24 atoms, spin-polarised, light settings): from 19 s (98 k-points) to 45 s (128 k-points) on 16 vCPUs (AMD EPYC), summing to 1.7 min.", "r²SCAN relaxation, 2 runs (12 atoms): 16 s (256 k-points, 5 steps) and 18 s (500 k-points, 4 steps) on 16 vCPUs (AMD EPYC).", "r²SCAN single point with band energies (12 atoms, 256 k-points, bands at 150 k-points): 17 s on 16 vCPUs (AMD EPYC).", "Together these used 53 vCPU-minutes."]}}